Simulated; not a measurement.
{"formula": "Y3Ni3Ir", "space_group": "Cmcm", "property": "electric field gradients and quadrupole couplings", "method": {"name": "r²SCAN", "program": "our DFT code", "known_error": "These runs use's own PAW data, which differ from the ground state's."}, "notes": ["The gradients are for atoms at rest. Vzz is the tensor's principal value of largest size. A coupling is the size of eQVzz/h, for the isotope's tabulated quadrupole moment Q (Stone, IAEA, INDC(NDS)-0833, 2021). A site's number counts its element's sites in the structure's order.", "Spin–orbit coupling is left out, which can move the gradients at and beside Ir. In our tests it moved some heavy elements' by next to nothing, and Bi's in Bi₂Se₃ by over half."], "caution": "Some of these results are doubtful; see the notes after them.", "values": {"sites": {"Y1": {"Vzz_1e21_V_per_m2": -4.04, "asymmetry": 0.46}, "Y2": {"Vzz_1e21_V_per_m2": -6.34, "asymmetry": 0.82}, "Ni1": {"Vzz_1e21_V_per_m2": -4.03, "asymmetry": 0.23, "isotope": "61Ni", "quadrupole_coupling_size_MHz": 15.8, "highest_NQR_line_MHz": 7.96}, "Ni2": {"Vzz_1e21_V_per_m2": 2.15, "asymmetry": 0.29, "isotope": "61Ni", "quadrupole_coupling_size_MHz": 8.41, "highest_NQR_line_MHz": 4.27}, "Ir": {"Vzz_1e21_V_per_m2": 16.3, "asymmetry": 0.31, "Vzz_axis": "at 86° to its shortest bond (to Ni)", "isotope": "191Ir", "quadrupole_coupling_size_MHz": 322, "highest_NQR_line_MHz": 164}}}, "structure": {"cell": {"a": 4.224, "b": 9.614, "c": 12.836}, "sites": [["Y", "4c", 0, 0.0107, 0.25], ["Y", "8f", 0, 0.2794, 0.6011], ["Ni", "4c", 0, 0.3081, 0.25], ["Ni", "8f", 0, 0.4307, 0.0873], ["Ir", "4a", 0, 0, 0]], "relaxed_in": "r²SCAN", "starting_structure": "a calculated one from the Alexandria database"}, "ground_state": {"method": "r²SCAN", "program": "our DFT code", "energy_above_hull_meV_per_atom": 57, "magnetic_order": "none"}, "notes_on_the_results": {"notes": ["By Löwdin's projections in our DFT code, Ir's d orbitals hold 8.17 electrons, and dxy + dx²−y² − (dxz + dyz)/2 − dz² is −0.24, with z along the axis of Vzz. These counts move charge from anions to cations, so they compare only between sites with like neighbours, and to about 0.03 electron. A positive imbalance makes Vzz more positive, but uneven p orbitals, which aren't counted, often outweigh it.", "The gradient at Ir is less sure than the known error says.", "The gradient at Ni1 and Ni2 is less sure than the known error says. In our repeats of gradients over 0.3 × 10²¹ V/m² that passed our other checks, our DFT code's and VASP's sizes differed by over a quarter at 17 of 48 sites of Ni, against 4% of the sites of most other elements.", "At Y1, Y2, Ni1 and Ni2, a coarser mesh of k-points may change the gradient by up to a quarter, or by 0.04 × 10²¹ V/m² where it is small.", "Where the asymmetry is near 1, Vzz's sign and axis say little."]}, "run_times": {"this_property": ["Our DFT code, r²SCAN single point with electric field gradients (14 atoms, 768 k-points): 2.9 min on 4 vCPUs (Intel Xeon).", "Our DFT code, r²SCAN single point with electric field gradients on a coarser k-mesh as a check (14 atoms, 384 k-points): 56 s on 4 vCPUs (Intel Xeon).", "Our DFT code, r²SCAN single point (14 atoms, 384 k-points): 15 s on 16 vCPUs (AMD EPYC).", "Together these used 19 vCPU-minutes."]}}